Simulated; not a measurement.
{"formula": "GaTaVO6", "space_group": "P4_2nm", "property": "orbital make-up of the electronic states", "method": {"name": "r²SCAN+U (U = 1 eV on V), with Löwdin's projections of the states", "program": "our DFT code", "known_error": "In our tests on eleven compounds of Cr to Ni, VASP's U, which acts on other orbitals than our DFT code's, gave the d states 1 to 9 points more of the valence edge, in one made the lowest empty state another band's, and moved the d states' centre up by up to 0.4 eV and the anion's p down by up to 0.6 in the five where those were compared, while another choice of orbitals often changes a share by 10 to 60% of itself."}, "notes": ["Our DFT code projects the states on free atoms' orbitals, made orthogonal by Löwdin's method, and our own script averages over energy, so counts and shares are approximate.", "A shell's centre is the mean energy of the middle 80% of its filled states, over all its element's atoms, and its marks are the means around their 10% and 90% points. Its count includes its share of the bonds, so a formally empty shell has one too.", "What a shell has below the lowest energy that is counted, as in the 2s bands of N, O and F, is left out, so its count can be short.", "Energies are from the valence-band top, and states are counted down to −12 eV, or −17 for Ga 4s. A shell may have gaps between its marks, so its centre is a mean and needn't be a level. Weight in a distant band can pull a mark far out, and the centre too.", "The U lowers the filled states of the shell that it acts on and raises the empty ones, so these figures depend on its size.", "The shares of the highest filled and the lowest empty state are means over any states that are degenerate with them. Those within 0.3 eV can differ, since a flatter band nearby can outweigh that state.", "The rest of the states lies in shells that aren't named, such as most elements' outer s, or in no orbital, as between the atoms. Most metals' empty p shells aren't projected on, so their neighbours' counts and shares take in part of that weight.", "These states are calculated without spin–orbit coupling, which would split Ta 5d.", "The remaining notes are on the crystal's structure and ground state.", "r²SCAN+U can choose the wrong magnetic order, or give one to a crystal that really has none.", "A U can give moments to a compound with one d electron that really has none, as it does the metal SrVO₃, and VO₂, whose ions really pair."], "caution": "The crystal's structure or ground state is in some doubt; see the notes after the results.", "values": {"filled_shells": {"Ga 4s": {"electrons_per_atom": 0.5, "centre_eV": -6.71, "lower_mark_eV": -7.4, "upper_mark_eV": -3.2}, "Ga 4p": {"electrons_per_atom": 0.7, "centre_eV": -4.85, "lower_mark_eV": -6.2, "upper_mark_eV": -2.4}, "Ta 5d": {"electrons_per_atom": 2.2, "centre_eV": -4.59, "lower_mark_eV": -6.5, "upper_mark_eV": -2.4}, "V 3d": {"electrons_per_atom": 2.9, "centre_eV": -3.06, "lower_mark_eV": -5.8, "upper_mark_eV": -0.1}, "O 2p": {"electrons_per_atom": 4.9, "centre_eV": -3.28, "lower_mark_eV": -5.9, "upper_mark_eV": -1.3}}, "shares_within_0.3_eV_of_the_valence_band_top_percent": {"V 3d": 72, "O 2p": 23, "Ga 4s": 2, "Ta 5d": 1, "Ga 4p": 1, "the rest": 2}, "shares_within_0.3_eV_of_the_conduction_band_bottom_percent": {"V 3d": 76, "O 2p": 16, "Ta 5d": 5, "Ga 4p": 1, "the rest": 2}, "shares_of_the_highest_filled_state_percent": {"V 3d": 70, "O 2p": 25, "Ga 4p": 1, "Ta 5d": 1, "Ga 4s": 1, "the rest": 2}, "shares_of_the_lowest_empty_state_percent": {"V 3d": 77, "O 2p": 15, "Ta 5d": 5, "Ga 4s": 1, "the rest": 2}}, "structure": {"cell": {"a": 4.572, "c": 9.018}, "sites": [["Ga", "2a", 0, 0, 0], ["Ta", "2a", 0, 0, 0.3376], ["V", "2a", 0, 0, 0.6691], ["O", "4c", 0.1942, 0.1942, 0.8315], ["O", "4c", 0.1977, 0.1977, 0.5008], ["O", "4c", 0.2057, 0.2057, 0.1681]], "relaxed_in": "r²SCAN+U (U = 1 eV on V)", "starting_structure": "a calculated one from the Alexandria database"}, "ground_state": {"method": "r²SCAN+U", "program": "our DFT code", "energy_above_hull_meV_per_atom": 23, "magnetic_order": "antiferromagnetic"}, "notes_on_the_results": {"notes": ["The remaining notes are on the crystal's structure and ground state.", "The electrons with a U may settle in several states, and this is the lowest that a search found in this cell."]}, "run_times": {"this_property": ["Our DFT code, r²SCAN+U single point with density of states (18 atoms, 108 k-points, 864-point k-mesh for the density of states, spin-polarised): 71 s on 16 vCPUs (AMD EPYC)."]}}